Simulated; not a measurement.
{"formula": "Li2MnAlO4", "space_group": "P2_1/c", "property": "orbital make-up of the electronic states", "method": {"name": "r²SCAN+U (U = 1.7 eV on Mn), with Löwdin's projections of the states", "program": "our DFT code", "known_error": "In our tests on eleven compounds of Cr to Ni, VASP's U, which acts on other orbitals than our DFT code's, gave the d states 1 to 9 points more of the valence edge, in one made the lowest empty state another band's, and moved the d states' centre up by up to 0.4 eV and the anion's p down by up to 0.6 in the five where those were compared, while another choice of orbitals often changes a share by 10 to 60% of itself."}, "notes": ["Our DFT code projects the states on free atoms' orbitals, made orthogonal by Löwdin's method, and our own script averages over energy, so counts and shares are approximate.", "A shell's centre is the mean energy of the middle 80% of its filled states, over all its element's atoms, and its marks are the means around their 10% and 90% points. Its count includes its share of the bonds, so a formally empty shell has one too.", "What a shell has below the lowest energy that is counted, as in the 2s bands of N, O and F, is left out, so its count can be short.", "Energies are from the valence-band top, and states are counted down to −12 eV. A shell may have gaps between its marks, so its centre is a mean and needn't be a level. Weight in a distant band can pull a mark far out, and the centre too.", "The U lowers the filled states of the shell that it acts on and raises the empty ones, so these figures depend on its size.", "The shares of the highest filled and the lowest empty state are means over any states that are degenerate with them. Those within 0.3 eV can differ, since a flatter band nearby can outweigh that state.", "The rest of the states lies in shells that aren't named, such as most elements' outer s, or in no orbital, as between the atoms. Most metals' empty p shells aren't projected on, so their neighbours' counts and shares take in part of that weight.", "The remaining notes are on the crystal's structure and ground state.", "In our tests on oxides, the gap in r²SCAN with a U missed measured ones by 0.5 eV on average, and was about as often too wide as too narrow.", "r²SCAN+U can choose the wrong magnetic order, or give one to a crystal that really has none."], "caution": "The crystal's structure or ground state is in some doubt; see the notes after the results.", "values": {"filled_shells": {"Mn 3d": {"electrons_per_atom": 5.0, "centre_eV": -3.11, "lower_mark_eV": -5.4, "upper_mark_eV": -0.3}, "Al 3p": {"electrons_per_atom": 0.7, "centre_eV": -4.18, "lower_mark_eV": -5.5, "upper_mark_eV": -2.0}, "O 2p": {"electrons_per_atom": 5.2, "centre_eV": -2.97, "lower_mark_eV": -5.3, "upper_mark_eV": -1.0}}, "shares_within_0.3_eV_of_the_valence_band_top_percent": {"O 2p": 57, "Mn 3d": 39, "Al 3p": 1, "the rest": 3}, "shares_within_0.3_eV_of_the_conduction_band_bottom_percent": {"Mn 3d": 56, "O 2p": 35, "Al 3p": 1, "the rest": 8}, "shares_of_the_highest_filled_state_percent": {"O 2p": 59, "Mn 3d": 38, "the rest": 3}, "shares_of_the_lowest_empty_state_percent": {"Mn 3d": 58, "O 2p": 31, "Al 3p": 2, "the rest": 9}}, "structure": {"cell": {"a": 5.226, "b": 5.869, "c": 10.912, "beta": 110.61}, "sites": [["Li", "4e", 0.0621, 0.1569, 0.1958], ["Li", "4e", 0.3069, 0.1544, 0.9309], ["Mn", "4e", 0.4386, 0.6802, 0.8161], ["Al", "4e", 0.1885, 0.6726, 0.0574], ["O", "4e", 0.0953, 0.6853, 0.6825], ["O", "4e", 0.1888, 0.1408, 0.558], ["O", "4e", 0.2974, 0.6814, 0.4422], ["O", "4e", 0.4485, 0.1647, 0.315]], "relaxed_in": "r²SCAN+U (U = 1.7 eV on Mn)", "starting_structure": "a calculated one from the Materials Project"}, "ground_state": {"method": "r²SCAN+U", "program": "our DFT code", "energy_above_hull_meV_per_atom": 61, "magnetic_order": "antiferromagnetic"}, "notes_on_the_results": {"notes": ["The remaining notes are on the crystal's structure and ground state.", "The electrons with a U may settle in several states, and this is the lowest that a search found in this cell."]}, "run_times": {"this_property": ["Our DFT code, r²SCAN+U single point with density of states (32 atoms, 75 k-points, 660-point k-mesh for the density of states, spin-polarised): 5.9 min on 16 vCPUs (Intel Xeon)."]}}